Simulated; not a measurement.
{"defect": "interstitial H", "place": "0.1 Å into the Si₀.₇₅Ge₀.₂₅ from interface 1, the upper (001) face of Si₀.₇₅Ge₀.₂₅ under SiO₂", "stack": "HfO₂/SiO₂ on Si₀.₇₅Ge₀.₂₅(001)", "series": ["interstitial H in a stack of HfO₂/SiO₂ on Si₀.₇₅Ge₀.₂₅(001), by its depth at interface 1, the upper (001) face of Si₀.₇₅Ge₀.₂₅ under SiO₂"], "model": "The clean cell has 289 atoms and is 10.9 × 10.9 Å in the plane. It repeats 16 Å of Si₀.₇₅Ge₀.₂₅, 6 Å of amorphous SiO₂, 10 Å of amorphous HfO₂ and 6 Å of amorphous SiO₂, with no vacuum. The cell is a periodic stack of 16 Å of Si₀.₇₅Ge₀.₂₅(001), at Si's r²SCAN lattice in the plane, and 10 Å of amorphous HfO₂, of about 9.5 g/cm³, with 6 Å of amorphous SiO₂ between them on each side. The alloy is ordered, and its outermost plane on each face is all Si. The channel's two faces have 24 Si–O and 4 Si–H bonds, and 2 Si–Si between their own atoms. The film has just enough oxygen to close every shell. The learned potentials NEP89 and PET-MAD melted the film and cooled it over about 160 ps, with restraints that kept the faces' chosen bonds, the layers and a small dipole, and kept it from crystallising. It was chosen from several such quenches for a clean gap and a weak field in the channel, in r²SCAN, as HfO₂/SiO₂ on Si(001), whose elements were then changed. r²SCAN made and undid 12 defects in it, to let it settle, and relaxed its atoms and its period. A real interface has many local structures, and this is only one model.", "method": "Plane-wave PAW DFT in our DFT code, with waves that fade out about a cutoff of 510 eV and end at 561, the one k-point (¼, ¼, ¼) and 0.01 eV of Gaussian smearing. The meta-GGA r²SCAN and the screened hybrid HSE06 each relaxed all the atoms, at a fixed lattice. The learned potential PET-MAD, which knows no charge, relaxed 74 starts near this site and proposed 25 forms. Rough neutral single points, and then the relaxed states' orbitals, suggested which charges could be stable with the Fermi level between about -1.6 and 2.5 eV on HSE06's scale below. No charge past ±4 was tried, nor past ±2 in a cell that differs from the clean one only by an O atom or an added H. r²SCAN relaxed the likeliest forms, and some that were built by rule, with the charge +1, 0 or −1. In each charge that it held, it also relaxed any new form among the lowest two that another learned potential found from those forms and 32 or more distortions. That search had two rounds, whose starts and forms are counted together, repeats included. The second had more and other distortions, and handed up to twice as many forms to r²SCAN. HSE06 relaxed the lowest of them and further starts, with the charge +1, 0 or −1. Each charge's lowest state was then solved again, in every functional, with a free spin and a search for lower electronic states. A charge counts only if it stays at the defect. Its periodic images are removed by this study's own solution of Komsa and Pasquarello's model, with a Gaussian charge and a fitted dipole between layers of calculated permittivity, lined up at the far atoms. As a check, HSE06 relaxed each state again in a cell of twice the area, without that search. A layer's band edges are calculated apart, in the same functional on a k-mesh, and lined up by the potential at its inner atoms. They are the bulk material's, and lack a thin layer's confinement, though a monolayer's are those of the lone sheet. A crystal's have r²SCAN's shift from spin–orbit coupling, which nothing else has, and a glass's lie in the tails of its bands. No energy has vibrations or temperature.", "known_errors": "Against 10 measured levels of dangling bonds at Si and SiC under SiO₂, HSE06 was 0.58 eV off on average (28% of the gap). That failed our check, as it did no better between like cases than predicting no change. On Si its +1/0 levels were on average 0.31 eV too low (28%), and its 0/−1 levels 0.13 eV too high (12%). On SiC those of a C adatom over a second-layer C, which may not be the measured centre, were 2.01 eV too high (62%). Against 46 measured levels of main-group defects in bulk crystals, placed in the middle of such stacks' channels, HSE06 gave a value for 43, and was 0.13 eV off on average (7% of the gap). That missed our marks, but beat predicting no change between like cases. Against 24 measured levels of transition metals placed likewise, HSE06 was 0.18 eV off on average (13% of the gap). That passed our check. Against 9 measured levels in insulators, which are less surely assigned, HSE06 gave a value for 7, and was 0.54 eV off on average (8% of the insulator's calculated gap), mostly too low. That missed our marks, but beat predicting no change between like cases. Against 36 measured valence offsets at insulators, HSE06 was 0.73 eV off on average (36% of their size), mostly too low. That missed our marks, but beat predicting no change between like cases. HSE06's isotropic hyperfine couplings were a median of 22% from 9 measured ones. That missed our marks, but beat predicting no change between like cases. This stack's HSE06 barrier for holes from amorphous HfO₂ into amorphous SiO₂, as a mean over its interfaces, is 0.54 eV (53%) under the median of 2 laboratories' measurements. A 4×4 k-mesh moved r²SCAN's formation energies of seven defects by up to 0.03 eV (about 1%) in a stack on Si that is 12 Å wide, and a Si vacancy's by 0.18 eV (about 5%) in one of 11 Å. The search for forms had one round unless the method says two, and it can miss a lower one, above all in a glass. After one round, a harder search put some charge over 0.1 eV lower in r²SCAN in 18 of 70 random defects, by 0.55 eV on average (19% of those formation energies) and up to 1.3. After two, a third round did so in 8 of 50 others, by 0.47 eV on average (23% of those formation energies) and up to 1.0. A state with fewer than two unpaired electrons had our DFT code's light search for lower electronic states, and its standard one lowered none of 180 such states. In 139 defects, VASP's r²SCAN levels on the same structures differed by 0.02 eV on average (0.8% of the first layer's HSE06 gap).", "conventions": "Edges, levels and orbitals count from each functional's own valence edge of Si₀.₇₅Ge₀.₂₅, where that layer comes nearest to the defect. A formation energy has the Fermi level there, and exchanges atoms with H₂ molecules. Atoms keep their numbers in the clean stack. The near atoms' places count from the defect's centre, with z across the layers. Each is at its periodic image nearest that, so a bond may cross the cell's edge. An IAO charge is an atom's charge in our DFT code's intrinsic atomic orbitals. A distortion includes any shift of whole layers against each other, which so small a cell can exaggerate.", "band_edges_eV": {"HSE06": {"Si₀.₇₅Ge₀.₂₅": {"valence": 0.0, "conduction": 0.91}, "amorphous SiO₂": {"valence": -4.22, "conduction": 3.26}, "amorphous HfO₂": {"valence": -3.45, "conduction": 2.1}}, "HISS": {"Si₀.₇₅Ge₀.₂₅": {"valence": 0.0, "conduction": 1.17}, "amorphous SiO₂": {"valence": -4.73, "conduction": 3.81}, "amorphous HfO₂": {"valence": -3.9, "conduction": 2.45}}, "TASK": {"Si₀.₇₅Ge₀.₂₅": {"valence": 0.0, "conduction": 0.84}, "amorphous SiO₂": {"valence": -3.99, "conduction": 4.51}, "amorphous HfO₂": {"valence": -3.18, "conduction": 2.13}}, "r²SCAN": {"Si₀.₇₅Ge₀.₂₅": {"valence": 0.0, "conduction": 0.57}, "amorphous SiO₂": {"valence": -3.6, "conduction": 2.76}, "amorphous HfO₂": {"valence": -2.92, "conduction": 1.53}}, "G₀W₀ from HSE06, in the bulk crystal, on HSE06's scale, with no like correction to the defect's levels": {"known_error": "G₀W₀'s edges aren't shown to be better than the hybrids'.", "Si₀.₇₅Ge₀.₂₅": {"valence": -0.55, "conduction": 0.63}}}, "lowest held charges as the Fermi level rises through the gap of Si₀.₇₅Ge₀.₂₅": {"HSE06": ["+1", "0", "−1"], "HISS": ["+1", "0", "−1"], "TASK": ["+1", "0", "−1"], "r²SCAN": ["+1", "0", "−1"]}, "charge_transition_levels": [{"charges": "+1/0", "eV": {"HISS": 0.6, "TASK": 0.34, "r²SCAN": 0.25}, "against Si₀.₇₅Ge₀.₂₅": {"in the gap": ["HSE06", "HISS", "TASK", "r²SCAN"]}, "in_HSE06": {"both_charges_can_be_the_lowest": true, "mass_weighted_distortion_angstrom_root_u": 6.3, "that without the shift of the whole Si₀.₇₅Ge₀.₂₅ against the rest": 4.1, "note": "The two charges differ in their bonds, so the distortion and any relaxation energy include that rebonding, which may have a barrier.", "from the edges of Si₀.₇₅Ge₀.₂₅, eV": {"over_valence": 0.5, "under_conduction": 0.41}, "from the edges of amorphous SiO₂, eV": {"over_valence": 4.72, "under_conduction": 2.75}, "from the edges of amorphous HfO₂, eV": {"over_valence": 3.96, "under_conduction": 1.6}, "at the fixed atoms of charge +1": {"vertical_level_eV": 0.88, "relaxation_energy_eV": 0.37}, "at the fixed atoms of charge 0": {"vertical_level_eV": 0.15, "relaxation_energy_eV": 0.35}, "eV in a cell of twice the area": 0.57}}, {"charges": "0/−1", "eV": {"HISS": 1.01, "TASK": 0.41, "r²SCAN": 0.47}, "against Si₀.₇₅Ge₀.₂₅": {"in the gap": ["HSE06", "HISS", "TASK", "r²SCAN"]}, "in_HSE06": {"both_charges_can_be_the_lowest": true, "mass_weighted_distortion_angstrom_root_u": 7.4, "that without the shift of the whole Si₀.₇₅Ge₀.₂₅ against the rest": 5.5, "note": "The two charges differ in their bonds, so the distortion and any relaxation energy include that rebonding, which may have a barrier.", "from the edges of Si₀.₇₅Ge₀.₂₅, eV": {"over_valence": 0.7, "under_conduction": 0.21}, "from the edges of amorphous SiO₂, eV": {"over_valence": 4.92, "under_conduction": 2.55}, "from the edges of amorphous HfO₂, eV": {"over_valence": 4.16, "under_conduction": 1.4}, "at the fixed atoms of charge 0": {"vertical_level_eV": 1.19, "relaxation_energy_eV": 0.49}, "eV in a cell of twice the area": 0.65}}], "U = E(q+1) + E(q−1) − 2E(q), in eV, by q": {"0": {"HSE06": 0.2, "HISS": 0.41, "TASK": 0.07, "r²SCAN": 0.22}}, "agreement_of_the_functionals": {"formation_energies_of_one_sign": "3 of 3"}, "run_times": ["r²SCAN relaxation in our DFT code, 28 runs (289 to 290 atoms): 197 to 1,243 s each on 16 vCPUs (AMD EPYC, AMD EPYC 9755, Intel Xeon, Intel Xeon 6975P-C, Intel Xeon Platinum 8488C).", "search of the defect's forms with the learned potential PET-MAD, 2 runs (290 atoms): 386 to 546 s each on 16 vCPUs (AMD EPYC, Intel Xeon).", "r²SCAN single point with a search for lower states in our DFT code, 4 runs (289 to 290 atoms): 211 to 362 s each on 32 vCPUs (AMD EPYC).", "r²SCAN rough single points on the proposed forms in our DFT code, 7 runs (290 atoms): 56 to 414 s each on 16 vCPUs (AMD EPYC, Intel Xeon, Intel Xeon 6975P-C).", "r²SCAN relaxation in our DFT code, 9 runs (290 atoms): 233 to 946 s each on 32 vCPUs (AMD EPYC, Intel Xeon).", "relaxations with a learned potential, and not DFT, 6 runs (290 atoms): 7 to 13 s each on one shared H100.", "HSE06 relaxation in our DFT code, 5 runs (289 to 290 atoms): 458 to 1,352 s each on 32 vCPUs (AMD EPYC, AMD EPYC 9755).", "HSE06 single point with a search for lower states in our DFT code (289 atoms): 87 s on one H200.", "HSE06 single point with a search for lower states in our DFT code, 6 runs (290 atoms): 70 to 269 s each on one H100.", "HISS single point with a search for lower states in our DFT code, 4 runs (289 to 290 atoms): 102 to 107 s each on one H100.", "TASK single point with a search for lower states in our DFT code, 3 runs (290 atoms): 21 to 24 s each on one H100.", "TASK single point with a search for lower states in our DFT code (289 atoms): 222 s on 32 vCPUs (AMD EPYC).", "r²SCAN relaxation in our DFT code (289 atoms): 16 s on one H100.", "HSE06 relaxation in our DFT code, 4 runs (578 to 579 atoms): 76 to 176 s each on one H100."]}